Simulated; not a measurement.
{"formula": "KZn2AsH2", "space_group": "P2_1/m", "property": "effective masses", "method": {"name": "r²SCAN without spin–orbit coupling or phonons, as the bare bands' conductivity masses, averaged over each edge's carriers at 300 K", "program": "The DFT code and BoltzTraP2 26.3.1", "known_error": "In our tests against HSE06 with spin–orbit coupling, r²SCAN's mean masses were 8% off for the electrons of 12 semiconductors and 13% off for the holes of nine, which were mostly too light."}, "notes": ["A carrier's mass is the harmonic mean over directions.", "The distance to the next band is the least at one k-point, among the states within 0.1 eV of the edge.", "Coordinates of k are in the reciprocal axes of the conventional cell.", "The remaining notes are on the crystal's structure and ground state.", "The gap in r²SCAN is typically 20 to 30% too narrow, by our tests."], "caution": "Some of these results are doubtful; see the notes after them.", "structure": {"cell": {"a": 7.266, "b": 4.996, "c": 7.35, "beta": 117.89}, "sites": [["K", "2e", 0.1872, 0.25, 0.2965], ["Zn", "4f", 0.3494, 0.5002, 0.8023], ["As", "2e", 0.6891, 0.25, 0.9196], ["H", "2e", 0.1638, 0.25, 0.6801], ["H", "2e", 0.6796, 0.25, 0.3763]], "relaxed_in": "r²SCAN", "starting_structure": "a calculated one from the Alexandria database"}, "values": {"electron_mass_mₑ": 0.49, "electron_masses_by_direction_mₑ": {"along b": 0.19, "at 4° from [101]": 1.1, "at 4° from [10−1]": 21}, "electron_density_of_states_mass_mₑ": 1.5, "effective_density_of_conduction_states_at_300_K_per_cm3": 4.8e+19, "conduction_bottom_at": "zone-boundary point k = (0, 0, 0.5)", "distance_to_the_next_conduction_band_eV": 0.59, "hole_mass_mₑ": 1.4, "hole_masses_by_direction_mₑ": {"at 3° from [101]": 0.83, "along b": 1.9, "at 4° from [10−1]": 2.2}, "hole_density_of_states_mass_mₑ": 2.2, "effective_density_of_valence_states_at_300_K_per_cm3": 8e+19, "valence_top_at": "Γ", "distance_to_the_next_valence_band_eV": 0.26}, "ground_state": {"method": "r²SCAN", "program": "dft", "energy_above_hull_meV_per_atom": 43, "magnetic_order": "none"}, "notes_on_the_results": {"notes": ["HSE06 puts the conduction bottom near k = (0.5, 0.24, −0.5), so the electrons' masses may differ from these."]}, "run_times": {"this_property": ["r²SCAN single point with band energies, 5 runs (12 atoms, 48 k-points): from 5 s (bands at 253 k-points) to 15 s (bands at 320 k-points) on 16 vCPUs, summing to 49 s.", "BoltzTraP2, band interpolation and Boltzmann transport (12 atoms, 3 bands, 586 irreducible k-points): 5 s on 4 vCPUs (AMD EPYC).", "Together these used 13 vCPU-minutes."]}}